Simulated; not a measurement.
{"material": "amorphous Al₇₃Ba₂₂B₅ oxynitride with 47% N", "nominal_atomic_percent": {"Al": 34.34, "B": 2.35, "Ba": 10.35, "N": 24.89, "O": 28.06}, "how_its_cells_were_made": "The learned potential PET-MAD-S 1.6 cooled 6 melts of about 101 atoms (starting temperature 3700 to 4400 K) at 100 to 120 K/ps, with its pressure corrected to DFT's, to 45% of their starting temperature, and then to 300 K in a few ps. VASP, in r²SCAN+rVV10 without spin, then relaxed each glass's atoms and volume at 0 K. Springs kept the hot anions from pairing. So fast a quench leaves more disorder than a real glass has, and the composition may really crystallise or unmix.", "caution": "Some of these results are doubtful; see the notes after them.", "cell": "Number 4 of 6. One cell's values scatter about the glass's.", "atoms_in_the_cell": {"Al": 34, "B": 3, "Ba": 10, "N": 25, "O": 28}, "structure": {"method": "A learned potential's quench, last relaxed in r²SCAN+rVV10 by our DFT code.", "cubic_cell_side_angstrom": 11.189, "positions_angstrom": {"Al": [[0.58, 6.56, 4.63], [4.57, 5.56, 7.01], [6.78, 0.14, 8.5], [1.61, 7.61, 1.88], [9.47, 10.31, 9.66], [10.41, 5.82, 6.62], [10.88, 1.88, 10.84], [2.77, 4.49, 1.37], [1.78, 7.41, 7.15], [10.26, 10.81, 4.73], [0.97, 2.08, 2.26], [10.14, 10.99, 1.65], [7.13, 4.06, 2.77], [3.31, 8.36, 4.49], [1.61, 10.29, 2.88], [10.44, 9.02, 6.57], [3.66, 2.02, 6.53], [3.65, 0.27, 8.42], [7.43, 9.94, 2.29], [8.89, 5.46, 4.21], [2.15, 10.22, 5.82], [10.64, 4.15, 8.84], [7.34, 9.41, 5.38], [9.79, 8.52, 3.53], [3.51, 6.32, 3.04], [2.31, 3.01, 9.57], [1.91, 4.47, 6.71], [9.92, 8.38, 0.65], [6.04, 6.63, 4.71], [4.58, 3.91, 4.4], [10.55, 7.52, 9.12], [9.82, 2.21, 3.42], [6.07, 9.78, 10.45], [1.33, 3.63, 4.27]], "B": [[1.67, 9.24, 9.01], [6.0, 0.48, 6.25], [8.92, 1.92, 8.75]], "Ba": [[7.73, 1.58, 0.34], [3.07, 11.05, 0.15], [4.77, 0.46, 3.42], [7.5, 7.32, 8.29], [6.39, 6.96, 1.27], [0.45, 1.11, 7.66], [5.63, 3.4, 9.65], [10.11, 5.06, 1.16], [7.75, 2.95, 6.03], [3.53, 6.75, 9.89]], "N": [[5.16, 11.06, 9.41], [0.35, 10.44, 6.0], [10.93, 10.06, 3.09], [0.17, 7.41, 6.22], [8.88, 3.79, 3.37], [1.42, 3.85, 2.36], [5.38, 5.1, 5.51], [2.92, 3.31, 5.38], [2.84, 5.91, 7.29], [9.85, 9.06, 8.31], [1.28, 7.94, 8.94], [2.22, 10.42, 9.0], [10.5, 1.67, 1.51], [5.33, 1.57, 5.92], [10.21, 10.05, 0.12], [3.49, 2.2, 8.4], [10.27, 5.83, 8.41], [2.87, 10.09, 4.16], [6.79, 10.68, 6.7], [9.18, 9.27, 5.12], [4.74, 7.45, 3.68], [9.73, 1.03, 9.61], [7.51, 1.82, 8.63], [0.54, 4.84, 5.46], [1.99, 7.15, 3.67]], "O": [[1.41, 1.79, 10.48], [5.46, 5.56, 8.48], [9.63, 2.92, 8.01], [5.91, 3.05, 3.55], [7.64, 10.22, 9.67], [2.06, 0.73, 2.25], [3.1, 4.03, 10.86], [6.64, 9.92, 3.83], [10.57, 3.59, 10.48], [7.25, 5.84, 3.53], [6.21, 10.13, 1.01], [9.42, 7.31, 10.57], [8.45, 0.12, 2.15], [2.82, 8.57, 6.28], [8.61, 8.5, 2.09], [2.84, 6.35, 1.29], [6.72, 7.81, 5.82], [11.18, 7.4, 1.37], [10.13, 6.71, 3.75], [9.3, 1.1, 4.68], [3.98, 4.65, 2.8], [7.0, 4.25, 1.03], [3.04, 0.31, 6.68], [2.17, 9.21, 1.55], [5.7, 8.09, 10.29], [1.19, 3.76, 8.29], [8.84, 5.46, 5.93], [0.36, 2.17, 3.99]]}}, "density": {"method": "The volume that VASP's r²SCAN+rVV10 gave after the learned potential's quench.", "known_error": "It was 4% from the measured density (root mean square) in 45 oxide glasses and dense films.", "g_per_cm3": 3.7}, "thermal_conductivity": {"method": "Calculated by the harmonic theory of Allen and Feldman, in r²SCAN+rVV10 without spin, by our plane-wave PAW DFT code. That relaxed the cell's atoms again at its volume, to 0.003 eV/Å, and found its force constants by perturbation theory, at 500 eV and Γ. They were interpolated to 4×4×4 wavevectors, with the long-ranged forces of the Born charges. A mode's diffusivity sums its couplings to the others by the heat flux, and we gave that sum's delta function a Gaussian's standard deviation of 1.4 meV, which is four spacings of the lower half of the modes. The modes have Bose–Einstein statistics, and the structure is frozen at every temperature. Anharmonicity, the long free paths of sound waves, any electrons' heat and a film's interfaces are left out.", "known_error": "It usually reads low, and it failed its check on films. For about 55 bulk oxide glasses at room temperature, it gave a median 0.8 of the measured value, and 0.65 to 1.1 for eight in ten. About a quarter of those were measured as diffusivities, which we multiplied by our own heat capacities. For 19 oxide and nitride films the median was 0.8 too, but that range was 0.5 to 1.6, and it predicted the changes between one laboratory's films no better than assuming none. In–Zn and In–Ga–Zn oxides read 0.45 to 0.75, and no oxide of Hf or Zr could be checked. Other temperatures are nearly unchecked, and the cold values can be much lower still, as Si₃N₄'s was at 100 K.", "at_300_k_w_per_m_k": 0.799, "along_x_y_and_z_at_300_k_w_per_m_k": [0.707, 0.847, 0.842], "by_temperature_w_per_m_k": {"100 K": 0.337, "150 K": 0.51, "200 K": 0.638, "250 K": 0.731, "300 K": 0.799, "400 K": 0.885, "500 K": 0.935, "600 K": 0.966}}, "dielectric_response": {"method": "Perturbation theory in r²SCAN+rVV10 by our DFT code, on a shifted 2×2×2 mesh, with the ions' part from the harmonic modes at Γ. One soft mode can dominate that part in a cell.", "known_error": "These weren't themselves checked against measurements. In 356 oxide cells both constants were a median 2% above those of a method in VASP, whose static constant erred by about 25% against measured oxides. That one was 1.6 to 1.8 times too high for five of nine films with much La or Zr, and only 0.4 to 0.6 of the four highest measured constants, those of Nb₂O₅, SrTa₂O₆, LaLuO₃ and a bismuth borate.", "electronic_dielectric_constant": 3.51, "static_dielectric_constant": 9.67, "mean_born_charges_e": {"Al": 2.49, "B": 1.46, "Ba": 2.67, "N": -2.31, "O": -2.07}}, "notes_on_the_results": {"caution": ["In this cell, as last relaxed in r²SCAN+rVV10 by our DFT code, boron has only two neighbours within 2 Å at 2 of 3 sites. The learned potential's fast quench often leaves such atoms, which a real glass needn't have. In r²SCAN+rVV10, cells with them typically have a harmonic mode at 1,800 to 2,100 cm⁻¹, which cells without them lack."]}, "run_times": ["r²SCAN+rVV10 relaxation, perturbation theory with a field and Allen–Feldman sums in our DFT code (100 atoms): 391 s on 16 vCPUs (AMD EPYC)."]}